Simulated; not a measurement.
{"series": "CH3N(C)CH2CNCH3* → CH3N(C)CH2CNCH2* + H*, on the clean faces of conductors", "what_changes": "the face", "about": "These values are gathered from the members' own records, and the series may have further members that aren't given here. A pair of members is compared in the methods that have both. The methods disagree on it if two put it in opposite orders, each by more than any stated margin, and it's otherwise too close to tell if one is within that margin. Signs are counted likewise. A percentage is null where the mean size is within the margin. Agreement between methods doesn't show that they're right.", "quantities": [{"quantity": "the reaction's energy, in eV", "methods_and_checks": ["Plane-wave PAW DFT. rev-vdW-DF2 made the structures and vibrations, from starts that learned potentials proposed, and r²SCAN+rVV10, optB88-vdW and RPBE are single points on those structures. optB88-vdW is close kin to rev-vdW-DF2, so their agreement shows little, and RPBE has no dispersion, so it binds large fragments too weakly. A star marks what is adsorbed. Each fragment is alone in its cell on a clean face, where a film that grows is crowded and rough. Energies are electronic, with no zero-point energy unless they say so. Against 9 binding energies of H, O and small molecules on Ru, Rh and Ir, derived from measurements, the mean absolute error was 0.33 eV (29% of the mean size) in rev-vdW-DF2, 0.49 (43%) in r²SCAN+rVV10, 0.33 (29%) in optB88-vdW and 0.29 (25%) in RPBE. In rev-vdW-DF2, all of them were too strong. RPBE's error is mostly that of NH₃ and two alkanes, which it binds too weakly or not at all. In rev-vdW-DF2, 7 differences between them of over 0.2 eV (0.61 on average) were 25% off, and 100% had the right sign. So rev-vdW-DF2 missed our pass mark (0.2 eV and 25%, with differences under 50% off and 85% right in sign). Trends between faces are barely tested. No measured case had a halogen, a precursor or a large ligand, or was on Mo or a compound."], "members": [{"member": "Co(0001)", "note": "CH3N(C)CH2CNCH2* changes the cell's moment by -4.2 μB in rev-vdW-DF2, but by -1.8 in r²SCAN+rVV10, so their magnetic states may differ.", "rev-vdW-DF2": 0.41, "r²SCAN+rVV10": 0.73, "optB88-vdW": 0.47, "RPBE": 0.68}, {"member": "Ni(111)", "rev-vdW-DF2": 0.43, "r²SCAN+rVV10": 0.52, "optB88-vdW": 0.51, "RPBE": 0.63}], "agreement": {"margin": 0.05, "all methods but RPBE": {"on_each_member's_sign": {"agree": 2, "disagree": 0}, "on_each_pair's_order": {"agree": 0, "disagree": 0, "too_close_to_tell": 1}}, "all methods": {"on_each_member's_sign": {"agree": 2, "disagree": 0}, "on_each_pair's_order": {"agree": 0, "disagree": 0, "too_close_to_tell": 1}}, "r²SCAN+rVV10 against rev-vdW-DF2": {"on_each_member's_sign": {"agree": 2, "disagree": 0}, "on_each_pair's_order": {"agree": 0, "disagree": 0, "too_close_to_tell": 1}, "mean_difference": 0.205, "mean_absolute_difference_as_percent_of_the_mean_size": 48.8, "mean_absolute_difference_in_changes_between_members_as_percent_of_their_mean_size": null}, "optB88-vdW against rev-vdW-DF2": {"on_each_member's_sign": {"agree": 2, "disagree": 0}, "on_each_pair's_order": {"agree": 0, "disagree": 0, "too_close_to_tell": 1}, "mean_difference": 0.07, "mean_absolute_difference_as_percent_of_the_mean_size": 16.7, "mean_absolute_difference_in_changes_between_members_as_percent_of_their_mean_size": null}, "RPBE against rev-vdW-DF2": {"on_each_member's_sign": {"agree": 2, "disagree": 0}, "on_each_pair's_order": {"agree": 0, "disagree": 0, "too_close_to_tell": 1}, "mean_difference": 0.235, "mean_absolute_difference_as_percent_of_the_mean_size": 56.0, "mean_absolute_difference_in_changes_between_members_as_percent_of_their_mean_size": null}}}, {"quantity": "the barrier, as the rise from the reactants to the highest of them, the top and the products, in eV", "methods_and_checks": ["Plane-wave PAW DFT. rev-vdW-DF2 made the structures and vibrations, from starts that learned potentials proposed, and r²SCAN+rVV10, optB88-vdW and RPBE are single points on those structures. optB88-vdW is close kin to rev-vdW-DF2, so their agreement shows little, and RPBE has no dispersion, so it binds large fragments too weakly. A star marks what is adsorbed. Each fragment is alone in its cell on a clean face, where a film that grows is crowded and rough. Energies are electronic, with no zero-point energy unless they say so. Against 15 barriers of small molecules on Ru, Rh, Ir and NiAl, derived from measurements (three are those of functionals that match molecular beams, one of them RPBE), the mean absolute error was 0.41 eV (46% of the mean size) in rev-vdW-DF2, 0.50 (55%) in r²SCAN+rVV10, 0.35 (39%) in optB88-vdW and 0.16 (18%) in RPBE. On average rev-vdW-DF2 put the 7 from the gas 0.56 eV (77%) too low, the 5 splittings on the surface 0.29 eV (31%) too low and the 3 recombinations 0.28 eV (22%) too high. In rev-vdW-DF2, 29 differences between them of over 0.2 eV (0.87 on average) were 58% off, and 86% had the right sign. So rev-vdW-DF2 missed our pass mark (0.2 eV and 25%, with differences under 50% off and 85% right in sign). RPBE met it. Trends between faces are barely tested. No measured case had a halogen, a precursor or a large ligand, or was on Mo or a silicide."], "members": [{"member": "Co(0001)", "note": "CH3N(C)CH2CNCH2* changes the cell's moment by -4.2 μB in rev-vdW-DF2, but by -1.8 in r²SCAN+rVV10, so their magnetic states may differ. The top changes the cell's moment by -4.2 μB in rev-vdW-DF2, but by -1.7 in r²SCAN+rVV10, so their magnetic states may differ.", "rev-vdW-DF2": 1.04, "r²SCAN+rVV10": 1.32, "optB88-vdW": 1.12, "RPBE": 1.3}, {"member": "Ni(111)", "rev-vdW-DF2": 1.16, "r²SCAN+rVV10": 1.21, "optB88-vdW": 1.25, "RPBE": 1.35}], "agreement": {"margin": 0.05, "all methods but RPBE": {"on_each_member's_sign": {"agree": 2, "disagree": 0}, "on_each_pair's_order": {"agree": 0, "disagree": 1}}, "all methods": {"on_each_member's_sign": {"agree": 2, "disagree": 0}, "on_each_pair's_order": {"agree": 0, "disagree": 1}}, "r²SCAN+rVV10 against rev-vdW-DF2": {"on_each_member's_sign": {"agree": 2, "disagree": 0}, "on_each_pair's_order": {"agree": 0, "disagree": 1}, "mean_difference": 0.165, "mean_absolute_difference_as_percent_of_the_mean_size": 15.0, "mean_absolute_difference_in_changes_between_members_as_percent_of_their_mean_size": 191.7}, "optB88-vdW against rev-vdW-DF2": {"on_each_member's_sign": {"agree": 2, "disagree": 0}, "on_each_pair's_order": {"agree": 1, "disagree": 0}, "mean_difference": 0.085, "mean_absolute_difference_as_percent_of_the_mean_size": 7.7, "mean_absolute_difference_in_changes_between_members_as_percent_of_their_mean_size": 8.3}, "RPBE against rev-vdW-DF2": {"on_each_member's_sign": {"agree": 2, "disagree": 0}, "on_each_pair's_order": {"agree": 0, "disagree": 0, "too_close_to_tell": 1}, "mean_difference": 0.225, "mean_absolute_difference_as_percent_of_the_mean_size": 20.5, "mean_absolute_difference_in_changes_between_members_as_percent_of_their_mean_size": 58.3}}}]}